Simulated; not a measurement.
{"formula": "HfZn2", "space_group": "P6_3/mmc", "property": "relaxed structure and formation energy", "method": {"name": "r²SCAN", "program": "dft", "known_error": "On alloys and other crystals with few anions or none in our tests, it missed measured formation enthalpies by 0.05 eV per atom and volumes by 1.5% on average. Its competing phases and elements may have used any of our builds. Put on one zero, their energies agreed within 0.13 meV per atom in nine of ten, but about one magnetic run in fifty ended in another state."}, "notes": ["A learned potential took the relaxation's first steps, and DFT finished it. No distortion of lower symmetry was looked for, except any that an order of spins or orbitals brings, so the crystal may be unstable against one.", "The values with spin–orbit coupling rest on a further run, with no atom moved and the spins started along c. All the others leave it out.", "The hull is built from a list of measured and predicted phases of these elements, in the same method. Most of those were relaxed by a learned potential and then loosely by DFT, which in a few left the potential's cell as it was.", "In our tests the cohesive energies of 22 transition metals missed by 0.4 eV per atom on average, and a compound carries its elements' errors in proportion.", "The states at the Fermi level are averaged over about 0.1 eV.", "A label such as Hf1 counts that element's sites, in the structure's order.", "The formation energy is relative to hcp Hf and hcp Zn.", "The relaxed crystal is itself among the listed phases, one from the Materials Project.", "r²SCAN can give a metal moments that are too large, or that the real one lacks, and can choose the wrong order."], "structure": {"cell": {"a": 5.163, "c": 16.761}, "sites": [["Hf", "4e", 0, 0, 0.0921], ["Hf", "4f", "1/3", "2/3", 0.1562], ["Zn", "4f", "1/3", "2/3", 0.627], ["Zn", "6g", 0.5, 0, 0], ["Zn", "6h", 0.8384, 0.6768, 0.25]], "relaxed_in": "r²SCAN", "before_relaxation": {"source": "a calculated one from the Materials Project", "space_group": "P6_3/mmc", "cell": {"a": 5.161, "c": 16.761}, "sites": [["Hf", "4e", 0, 0, 0.092], ["Hf", "4f", "1/3", "2/3", 0.1562], ["Zn", "4f", "1/3", "2/3", 0.6269], ["Zn", "6g", 0.5, 0, 0], ["Zn", "6h", 0.8384, 0.6768, 0.25]]}}, "values": {"formation_energy_eV_per_atom": -0.287, "energy_above_hull_meV_per_atom": 0, "cohesive_energy_eV_per_atom": 3.39, "band_gap_eV": 0.0, "states_at_fermi_level_per_eV_per_atom": 0.4, "unenhanced_sommerfeld_coefficient_mJ_per_K2_per_mol_of_atoms": 0.95, "density_g_per_cm3": 10.62, "volume_Å3_per_atom": 16.12, "magnetic_order": "ferromagnetic", "kind_of_order_is_decided_in_this_method": true, "net_moment_μB_per_formula_unit": 1.02, "formation_energy_with_spin_orbit_eV_per_atom": -0.285, "band_gap_with_spin_orbit_eV": 0.0, "states_at_fermi_level_with_spin_orbit_per_eV_per_atom": 0.39, "dimensions_of_bonding": 3, "is_polar": false, "nearest_neighbours_Å": {"Zn–Zn": 2.5, "Hf–Zn": 3.01}, "neighbours": {"Hf1": "12 Zn (6 at 3.01, 3 at 3.02 and 3 at 3.04 Å) and 4 Hf (1 at 3.09 and 3 at 3.17 Å)", "Hf2": "12 Zn (3 at 3.01 and 9 at 3.02 Å) and 4 Hf (1 at 3.15 and 3 at 3.17 Å)", "Zn1": "6 Zn (3 at 2.57 and 3 at 2.60 Å) and 6 Hf (3 at 3.02 and 3 at 3.04 Å) [icosahedron]", "Zn2": "6 Zn (4 at 2.58 and 2 at 2.60 Å) and 6 Hf at 3.01 Å [icosahedron]", "Zn3": "6 Zn (2 at 2.50, 2 at 2.57 and 2 at 2.66 Å) and 6 Hf at 3.02 Å [icosahedron]"}, "lowest_mixture_of_other_formulas": [{"formula": "HfZn3", "space_group": "P6_3/mmc", "share_of_atoms": 0.606, "formation_energy_eV_per_atom": -0.234, "structure_is_from": "the Materials Project"}, {"formula": "Hf6Zn7", "space_group": "R-3m", "share_of_atoms": 0.394, "formation_energy_eV_per_atom": -0.256, "structure_is_from": "OQMD"}], "energy_above_that_mixture_meV_per_atom": -44}, "measured": ["Measured on HfZn2 (cubic Laves phase (MgCu2 type), Fd-3m): Sommerfeld coefficient 6.6 mJ/(K²·mol of atoms) (zero field, heat-pulse calorimetry).", "Measured on HfZn2 (MgCu2 type, Fd-3m): Sommerfeld coefficient 6.6 mJ/(K²·mol of atoms) (low-temperature heat capacity).", "Measured on HfZn2 (cubic Laves, MgCu2 type, Fd-3m): band gap 0 eV (a metal, no gap).", "Measured on HfZn2 (Fd-3m): volume 16.34 Å³/atom (diffraction)."], "notes_on_the_results": {"notes": ["Another structure of this formula, a measured one (COD 7221109) in space group Fd-3m, lies 1 meV per atom below the crystal, which counts as a tie, and has nearly the same volume."]}, "run_times": {"relaxation_and_ground_state": ["The learned potential PET-MAD, first guess at the structure, which DFT may not use (24 atoms): 14 s on 4 vCPUs (AMD EPYC).", "r²SCAN single point, 2 runs (24 atoms): 22 s (192 k-points, light settings) and 41 s (50 k-points, spin-polarised) on 4 vCPUs (AMD EPYC).", "r²SCAN single point, 17 runs (spin-polarised): from 19 s (24 atoms, 192 k-points, light settings) to 2.2 min (96 atoms, 48 k-points, light settings) on 16 vCPUs (AMD EPYC), summing to 16 min.", "r²SCAN relaxation, 2 runs (24 atoms, spin-polarised): 29 s (147 k-points, 5 steps) and 66 s (300 k-points, 4 steps) on 16 vCPUs (AMD EPYC).", "r²SCAN single point, 2 runs (24 atoms, 192 k-points, spin-polarised, light settings): 2.0 to 5.7 min each on 16 vCPUs (AMD EPYC).", "r²SCAN single point with band energies (24 atoms, 300 k-points, bands at 78 k-points, spin-polarised): 77 s on 16 vCPUs (AMD EPYC).", "r²SCAN single point with density of states (24 atoms, 72 k-points, 576-point k-mesh for the density of states, spin-polarised): 36 s on 16 vCPUs (AMD EPYC).", "r²SCAN+SOC single point with density of states (24 atoms, 72 k-points, 576-point k-mesh for the density of states): 2.1 min on 16 vCPUs (AMD EPYC).", "Together these used 7.8 vCPU-hours."]}}